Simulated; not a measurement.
{"formula": "Y6CoSb2", "space_group": "P-62m", "property": "relaxed structure and formation energy", "method": {"name": "r²SCAN+rVV10", "program": "dft", "known_error": "On compounds with a large volume per atom in our tests, it missed measured formation enthalpies by 0.06 eV per atom and volumes by 1.7% on average. Its competing phases and elements may have used any of our builds. Put on one zero, their energies agreed within 0.13 meV per atom in nine of ten, but about one magnetic run in fifty ended in another state."}, "notes": ["A learned potential took the relaxation's first steps, and DFT finished it. No distortion of lower symmetry was looked for, except any that an order of spins or orbitals brings, so the crystal may be unstable against one.", "The values with spin–orbit coupling rest on a further run, with no atom moved and the spins started along c. All the others leave it out.", "The hull is built from a list of measured and predicted phases of these elements, in the same method. Most of those were relaxed by a learned potential and then loosely by DFT, which in a few left the potential's cell as it was.", "In our tests the cohesive energies of 22 transition metals missed by 0.4 eV per atom on average, and a compound carries its elements' errors in proportion.", "The states at the Fermi level are averaged over about 0.1 eV.", "A label such as Y1 counts that element's sites, in the structure's order.", "Our list of phases has no other structure of this formula, so none was compared.", "r²SCAN puts the magnetic metals Cr, Fe and Co too low in energy beside many of their compounds, so one that has been made can seem unstable, most of all where that element is among its competing phases. In our tests, the formation energies of CoSb, Co₂P, Zr₂Co, HfCo₂, FeGe, FeSi and Cr₃Si lay about 0.1 to 0.2 eV per atom above measured ones, but those of Pt's alloys with Cr or Fe (CrPt₃, FePt, FePt₃ and Fe₃Pt) lay about as far below.", "r²SCAN+rVV10 can give a metal moments that are too large, or that the real one lacks, and can choose the wrong order."], "structure": {"cell": {"a": 8.227, "c": 4.12}, "sites": [["Y", "3f", 0.4017, 0, 0], ["Y", "3g", 0.7612, 0, 0.5], ["Co", "1a", 0, 0, 0], ["Sb", "2d", "1/3", "2/3", 0.5]], "relaxed_in": "r²SCAN+rVV10", "before_relaxation": {"source": "a calculated one from the Open Quantum Materials Database", "space_group": "P-62m", "cell": {"a": 8.276, "c": 4.08}, "sites": [["Y", "3f", 0.4004, 0, 0], ["Y", "3g", 0.764, 0, 0.5], ["Co", "1a", 0, 0, 0], ["Sb", "2d", "1/3", "2/3", 0.5]]}}, "values": {"formation_energy_eV_per_atom": -0.683, "energy_above_hull_meV_per_atom": 19, "cohesive_energy_eV_per_atom": 4.75, "band_gap_eV": 0.0, "states_at_fermi_level_per_eV_per_atom": 0.54, "unenhanced_sommerfeld_coefficient_mJ_per_K2_per_mol_of_atoms": 1.28, "density_g_per_cm3": 5.75, "volume_Å3_per_atom": 26.83, "magnetic_order": "ferromagnetic", "kind_of_order_is_decided_in_this_method": true, "net_moment_μB_per_formula_unit": 3.52, "formation_energy_with_spin_orbit_eV_per_atom": -0.684, "band_gap_with_spin_orbit_eV": 0.0, "states_at_fermi_level_with_spin_orbit_per_eV_per_atom": 0.56, "dimensions_of_bonding": 3, "is_polar": false, "nearest_neighbours_Å": {"Y–Co": 2.85, "Y–Sb": 3.2}, "neighbours": {"Y1": "4 Sb at 3.25 Å, 1 Co at 3.30 Å and 6 Y (4 at 3.54 and 2 at 3.60 Å)", "Y2": "2 Co at 2.85 Å (93° apart), 2 Sb at 3.20 Å and 8 Y (2 at 3.40, 4 at 3.54 and 2 at 3.60 Å)", "Co": "9 Y (6 at 2.85 and 3 at 3.30 Å)", "Sb": "9 Y (3 at 3.20 and 6 at 3.25 Å)"}, "lowest_mixture_of_other_formulas": [{"formula": "Y5CoSb2", "space_group": "Pnma", "share_of_atoms": 0.889, "formation_energy_eV_per_atom": -0.79, "structure_is_by_analogy": true}, {"formula": "Y", "share_of_atoms": 0.111}], "energy_above_that_mixture_meV_per_atom": 19}, "notes_on_the_results": {"notes": ["The formation energy is relative to hcp Y (ferromagnetic in r²SCAN+rVV10, unlike the real metal; the moments lower that metal by about 40 meV per Y atom), ferromagnetic fcc Co (lower in r²SCAN+rVV10 than its usual form) and rhombohedral Sb.", "The relaxed crystal is itself among the listed phases, one built by analogy."]}, "run_times": {"relaxation_and_ground_state": ["The learned potential PET-OMat, first guess at the structure, which DFT may not use (9 atoms): 8 s on 4 vCPUs (AMD EPYC).", "r²SCAN+rVV10 single point, 3 runs (9 atoms): from 18 s (250 k-points, light settings) to 37 s (250 k-points, spin-polarised, light settings) on 4 vCPUs (AMD EPYC), summing to 77 s.", "r²SCAN+rVV10 single point, 7 runs (spin-polarised): from 18 s (9 atoms, 360 k-points, light settings) to 4.6 min (36 atoms, 120 k-points, light settings) on 16 vCPUs (AMD EPYC), summing to 8.7 min.", "r²SCAN+rVV10 relaxation, 2 runs (spin-polarised, 5 steps): 23 s (9 atoms, 225 k-points) and 55 s (18 atoms, 84 k-points) on 16 vCPUs (AMD EPYC).", "r²SCAN+rVV10 single point (18 atoms, 5×5×5 k-mesh, spin-polarised, light settings): 27 s on 16 vCPUs (AMD EPYC).", "r²SCAN+rVV10 single point with band energies (9 atoms, 432 k-points, bands at 98 k-points, spin-polarised): 32 s on 16 vCPUs (AMD EPYC).", "r²SCAN+rVV10 single point with density of states (9 atoms, 112 k-points, 896-point k-mesh for the density of states, spin-polarised): 45 s on 16 vCPUs (AMD EPYC).", "r²SCAN+rVV10+SOC single point with density of states (9 atoms, 112 k-points, 896-point k-mesh for the density of states): 45 s on 16 vCPUs (AMD EPYC).", "Together these used 3.4 vCPU-hours."]}}